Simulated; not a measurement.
{"formula": "La6Sb2As3Te", "space_group": "C2/m", "property": "electric field gradients and quadrupole couplings", "method": {"name": "r²SCAN+rVV10", "program": "dft", "known_error": "In our tests on 74 crystals, 83 quadrupole couplings of various elements lay typically 10% from the measured ones, and within 25% four times in five, though small ones can be far off."}, "notes": ["The gradients are for atoms at rest. Vzz is the tensor's principal value of largest size. A coupling is the size of eQVzz/h, for the isotope's tabulated quadrupole moment Q (Stone, IAEA, INDC(NDS)-0833, 2021). A site's number counts its element's sites in the structure's order.", "Spin–orbit coupling is left out, which can move the gradients at and beside Sb and Te. In our tests it moved some heavy elements' by next to nothing, and Bi's in Bi₂Se₃ by over half."], "caution": "Some of these results are doubtful; see the notes after them.", "structure": {"cell": {"a": 19.57, "b": 4.466, "c": 8.996, "beta": 103.77}, "sites": [["La", "4i", 0.164, 0, 0.0912], ["La", "4i", 0.1719, 0, 0.576], ["La", "4i", 0.4964, 0, 0.7644], ["Sb", "4i", 0.3344, 0, 0.1686], ["As", "2a", 0, 0, 0], ["As", "4i", 0.3344, 0, 0.6662], ["Te", "2c", 0, 0, 0.5]], "relaxed_in": "r²SCAN+rVV10", "starting_structure": "a calculated one from the Alexandria database"}, "values": {"sites": {"La1": {"Vzz_1e21_V_per_m2": 0.39, "asymmetry": 0.3, "isotope": "139La", "quadrupole_coupling_size_MHz": 1.94, "highest_NQR_line_MHz": 0.412}, "La2": {"Vzz_1e21_V_per_m2": 3.63, "asymmetry": 0.11, "isotope": "139La", "quadrupole_coupling_size_MHz": 18.1, "highest_NQR_line_MHz": 3.87}, "La3": {"Vzz_1e21_V_per_m2": -4.09, "asymmetry": 0.13, "isotope": "139La", "quadrupole_coupling_size_MHz": 20.4, "highest_NQR_line_MHz": 4.36}, "Sb": {"Vzz_1e21_V_per_m2": 0.65, "asymmetry": 0.22, "isotope": "121Sb", "quadrupole_coupling_size_MHz": 8.5, "highest_NQR_line_MHz": 2.52}, "As1": {"Vzz_1e21_V_per_m2": 0.91, "asymmetry": 0.67, "Vzz_axis": "at 79° to its shortest bond (to La)", "isotope": "75As", "quadrupole_coupling_size_MHz": 6.86, "highest_NQR_line_MHz": 3.67}, "As2": {"Vzz_1e21_V_per_m2": -0.5, "asymmetry": 0.66, "Vzz_axis": "at 15° to its shortest bond (to La)", "isotope": "75As", "quadrupole_coupling_size_MHz": 3.74, "highest_NQR_line_MHz": 2.0}, "Te": {"Vzz_1e21_V_per_m2": -2.29, "asymmetry": 0.46}}}, "ground_state": {"method": "r²SCAN+rVV10", "program": "dft", "energy_above_hull_meV_per_atom": 7, "magnetic_order": "none"}, "notes_on_the_results": {"notes": ["At As1, a coarser mesh of k-points changes the gradient by 5%.", "At As2, a coarser mesh of k-points changes the gradient by 7%.", "By Löwdin's projections, As1's p orbital along the axis of Vzz holds 1.32 electrons, and the two across it 1.33 each on average; As2's p orbital along the axis of Vzz holds 1.33 electrons, and the two across it 1.33 each on average. These counts move charge from anions to cations, so they compare only between sites with like neighbours, and to about 0.03 electron. In our tests an imbalance of under 0.2 electron followed the gradient poorly.", "At La1, La2, La3, Sb and Te, a coarser mesh of k-points may change the gradient by up to a quarter, or by 0.04 × 10²¹ V/m² where it is small."]}, "run_times": {"this_property": ["r²SCAN+rVV10 single point with electric field gradients, 2 runs (12 atoms): 25 s (270 k-points) and 42 s (525 k-points) on 16 vCPUs (AMD EPYC).", "r²SCAN+rVV10 single point (12 atoms, 270 k-points): 38 s on 16 vCPUs (AMD EPYC).", "Together these used 28 vCPU-minutes."]}}